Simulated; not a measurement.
{"formula": "Zr4Al3", "space_group": "P6/mmm", "property": "electric field gradients and quadrupole couplings", "method": {"name": "r²SCAN", "program": "dft", "known_error": "In our tests on 74 crystals, 83 quadrupole couplings of various elements lay typically 10% from the measured ones, and within 25% four times in five, though small ones can be far off."}, "notes": ["The gradients are for atoms at rest. Vzz is the tensor's principal value of largest size. A coupling is the size of eQVzz/h, for the isotope's tabulated quadrupole moment Q (Stone, IAEA, INDC(NDS)-0833, 2021). A site's number counts its element's sites in the structure's order."], "caution": "Some of these results are doubtful; see the notes after them.", "structure": {"cell": {"a": 5.441, "c": 5.392}, "sites": [["Zr", "2c", "1/3", "2/3", 0], ["Zr", "2e", 0, 0, 0.2391], ["Al", "3g", 0.5, 0, 0.5]], "relaxed_in": "r²SCAN", "starting_structure": "a calculated one from the Materials Project"}, "values": {"sites": {"Zr1": {"Vzz_1e21_V_per_m2": 4.49, "asymmetry": 0.0, "isotope": "91Zr", "quadrupole_coupling_size_MHz": 19.1, "highest_NQR_line_MHz": 5.73}, "Zr2": {"Vzz_1e21_V_per_m2": 16.9, "asymmetry": 0.0, "isotope": "91Zr", "quadrupole_coupling_size_MHz": 72.0, "highest_NQR_line_MHz": 21.6}, "Al": {"Vzz_1e21_V_per_m2": -1.52, "asymmetry": 0.99, "isotope": "27Al", "quadrupole_coupling_size_MHz": 5.4, "highest_NQR_line_MHz": 1.43}}}, "ground_state": {"method": "r²SCAN", "program": "dft", "energy_above_hull_meV_per_atom": 0, "magnetic_order": "none"}, "notes_on_the_results": {"notes": ["By Löwdin's projections, Al's p orbital along the axis of Vzz holds 0.97 electrons, and the two across it 0.77 each on average. These counts move charge from anions to cations, so they compare only between sites with like neighbours, and to about 0.03 electron. They can explain a change of tens of percent in a gradient, but no smaller one.", "At Zr1 and Zr2, a coarser mesh of k-points may change the gradient by up to a quarter, or by 0.04 × 10²¹ V/m² where it is small.", "Where the asymmetry is near 1, Vzz's sign and axis say little."]}, "run_times": {"this_property": ["r²SCAN single point with electric field gradients (7 atoms, 15×15×15 k-mesh): 6 s on 16 vCPUs (AMD EPYC).", "r²SCAN single point with electric field gradients (7 atoms, 12×12×12 k-mesh): 7 s on 4 vCPUs (AMD EPYC).", "r²SCAN single point (7 atoms, 9×9×9 k-mesh): 5 s on 4 vCPUs (AMD EPYC).", "Together these used 2.4 vCPU-minutes."]}}